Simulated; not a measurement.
{"formula": "KAgHg2Cl6", "space_group": "C2/c", "property": "relaxed structure and formation energy", "method": {"name": "r²SCAN+rVV10", "program": "dft"}, "notes": ["The values with spin–orbit coupling rest on a further run, with no atom moved. All the others leave it out.", "The hull is built from a list of measured and predicted phases of these elements, in the same method. Most of those were relaxed by a learned potential and then loosely by DFT, which in a few left the potential's cell as it was.", "In our tests the cohesive energies of 22 transition metals missed by 0.4 eV per atom on average, and a compound carries its elements' errors in proportion.", "A label such as Cl1 counts that element's sites, in the structure's order.", "The formation energy is relative to bcc K, fcc Ag, solid Hg and Cl₂ molecules.", "Our list of phases has no other structure of this formula, so none was compared.", "r²SCAN+rVV10 puts Cu's and Ag's filled d levels too high, so such a compound's gap is typically 1 to 2 eV too narrow, and can close."], "caution": "Some of these results are doubtful; see the notes after them.", "structure": {"cell": {"a": 13.731, "b": 11.279, "c": 7.079, "beta": 103.98}, "sites": [["K", "4e", 0, 0.1811, 0.25], ["Ag", "4e", 0, 0.5376, 0.25], ["Hg", "8f", 0.2375, 0.3996, 0.1675], ["Cl", "8f", 0.1254, 0.0221, 0.6017], ["Cl", "8f", 0.1165, 0.2824, -0.0489], ["Cl", "8f", 0.1288, 0.3976, 0.4783]], "relaxed_in": "r²SCAN+rVV10", "before_relaxation": {"source": "a calculated one from the Alexandria database", "space_group": "C2/c", "cell": {"a": 14.076, "b": 12.984, "c": 7.839, "beta": 110.22}, "sites": [["K", "4e", 0, 0.1254, 0.25], ["Ag", "4e", 0, 0.7841, 0.25], ["Hg", "8f", 0.1928, 0.4272, 0.1875], ["Cl", "8f", 0.1172, 0.0689, 0.6595], ["Cl", "8f", 0.1251, 0.2517, 0.0604], ["Cl", "8f", 0.1264, 0.4265, 0.4668]]}}, "values": {"formation_energy_eV_per_atom": -1.097, "energy_above_hull_meV_per_atom": 21, "cohesive_energy_eV_per_atom": 2.44, "band_gap_eV": 2.07, "gap_is_direct": false, "least_direct_gap_eV": 2.11, "density_g_per_cm3": 4.75, "volume_Å3_per_atom": 26.6, "magnetic_order": "none", "formation_energy_with_spin_orbit_eV_per_atom": -1.092, "band_gap_with_spin_orbit_eV": 2.06, "least_direct_gap_with_spin_orbit_eV": 2.09, "dimensions_of_bonding": 3, "is_polar": false, "nearest_neighbours_Å": {"Hg–Cl": 2.35, "Ag–Cl": 2.62, "K–Cl": 3.16}, "neighbours": {"K": "8 Cl (2 at 3.16, 2 at 3.19 and 4 at 3.21 Å)", "Ag": "6 Cl (2 at 2.62, 2 at 2.76 and 2 at 3.00 Å) [AgCl₆ octahedron, uneven bonds, angles 78 to 106°]", "Hg": "5 Cl (2 at 2.35 to 2.37 and 3 at 2.88 to 3.12 Å, the nearest two 168° apart) [1 more Cl at 3.29 Å]", "Cl1": "1 Hg at 2.35 Å and 2 K at 3.19 and 3.21 Å", "Cl2": "2 Hg at 2.37 and 3.12 Å, 1 Ag at 2.76 Å and 1 K at 3.16 Å", "Cl3": "2 Ag at 2.62 and 3.00 Å, 2 Hg at 2.88 and 2.94 Å and 1 K at 3.21 Å"}, "shortest_distances_of_other_pairs_Å": {"Ag–Ag": 3.64, "Ag–Hg": 3.78}, "lowest_mixture_of_other_formulas": [{"formula": "KHg5Cl11", "space_group": "C2/m", "share_of_atoms": 0.425, "formation_energy_eV_per_atom": -1.026, "structure_is_from": "the Materials Project"}, {"formula": "KHgCl3", "space_group": "Pnma", "share_of_atoms": 0.375, "formation_energy_eV_per_atom": -1.458, "structure_is_by_analogy": true}, {"formula": "AgCl", "space_group": "Fm-3m", "share_of_atoms": 0.2, "formation_energy_eV_per_atom": -0.673, "structure_is_from": "the Materials Project"}], "energy_above_that_mixture_meV_per_atom": 21}, "notes_on_the_results": {"notes": ["DFT reaches this structure both by itself and after a learned potential has taken the relaxation's first steps. No distortion of lower symmetry was looked for, except any that an order of spins or orbitals brings, so the crystal may be unstable against one.", "The crystal's relaxation moved far from the starting structure.", "Through its 6 Cl, Ag shares edges with 2 Ag and 4 Hg, and corners with 4 Hg. Through its 5 Cl, Hg shares edges with 2 Ag and 1 Hg, and corners with 2 Ag and 2 Hg (Hg–Cl–Hg 92°). That count leaves out K.", "No moments survive from a start with parallel spins.", "The band gap is indirect, from the zone-boundary point k = (1, 0, 0) to Γ. The least direct gap lies at Γ. Here k is in the reciprocal axes of the conventional cell."], "on_the_method": {"known_error": "On compounds with a large volume per atom in our tests, it missed measured formation enthalpies by 0.06 eV per atom and volumes by 1.7% on average. Its competing phases and elements may have used any of our builds. Put on one zero, their energies agreed within 0.13 meV per atom in nine of ten, but about one magnetic run in fifty ended in another state."}}, "run_times": {"relaxation_and_ground_state": ["The learned potential PET-MAD, first guess at the structure, which DFT may not use (20 atoms): 19 s on 4 vCPUs (AMD EPYC).", "r²SCAN+rVV10 single point, 3 runs (20 atoms): from 17 s (18 k-points, spin-polarised) to 19 s (90 k-points) on 16 vCPUs (Intel Xeon), summing to 53 s.", "r²SCAN+rVV10 single point (20 atoms, 12 k-points): 25 s on 4 vCPUs (Intel Xeon).", "r²SCAN+rVV10 relaxation, 4 runs (20 atoms): from 10 s (12 k-points, 2 steps) to 39 s (18 k-points, 14 steps) on 16 vCPUs (Intel Xeon), summing to 95 s.", "r²SCAN+rVV10 single point with band energies, 2 runs (20 atoms, 24 k-points): 7 s (bands at 21 k-points) and 23 s (bands at 35 k-points) on 16 vCPUs (Intel Xeon).", "r²SCAN+rVV10+SOC single point with band energies (20 atoms, 12 k-points, bands at 12 k-points): 37 s on 16 vCPUs (Intel Xeon).", "Together these used 60 vCPU-minutes."]}}